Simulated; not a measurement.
{"formula": "SnTe2", "space_group": "I4/mmm", "property": "plasma frequency and Fermi velocity", "method": {"name": "r²SCAN+rVV10", "program": "The DFT code and BoltzTraP2 26.3.1", "known_error": "In our tests on 28 metals, its plasma frequencies missed the measured ones by 13% in the median and were mostly too high, most of all in the magnets Fe and FeSn, at 1.7 and 2.6 times the measured."}, "notes": ["BoltzTraP2 interpolated the bands from 5061 irreducible k-points. The sums over the Fermi surface are at 300 K, without spin–orbit coupling. The plasma frequency is Drude's, unscreened. All electrons are taken to have one mean free path λ, which isn't calculated. Correlations that make electrons heavier are left out."], "structure": {"cell": {"a": 4.364, "c": 19.792}, "sites": [["Sn", "4e", 0, 0, 0.1633], ["Te", "4c", 0, 0.5, 0], ["Te", "4e", 0, 0, 0.3139]], "relaxed_in": "r²SCAN+rVV10", "starting_structure": "a calculated one from the Alexandria database"}, "values": {"plasma_frequency_eV": 4.54, "rms_fermi_velocity_1e5_m_per_s": 6.5, "resistivity_times_mean_free_path_1e-16_ohm_m2": 19.2, "lowest_plasma_frequency_eV": 0.74, "highest_plasma_frequency_eV": 5.54, "resistivity_times_mean_free_path_along_best_axis_1e-16_ohm_m2": 13.0, "resistivity_times_mean_free_path_along_worst_axis_1e-16_ohm_m2": 346}, "ground_state": {"method": "r²SCAN+rVV10", "program": "dft", "energy_above_hull_meV_per_atom": 79, "magnetic_order": "none"}, "notes_on_the_results": {"notes": ["The plasma frequency is 5.54 eV in the ab plane and 0.74 along c, with a root mean square of 4.54. On their own k-mesh, these sums have 0.59 states per eV and atom at the Fermi level.", "The resistivity times λ is 13.0 × 10⁻¹⁶ Ω m² in the ab plane and 346 along c, with a harmonic mean of 19.2.", "The remaining notes are on the crystal's structure and ground state.", "Another structure of this formula, one built by analogy with a form of SnS₂, in space group P6_3mc, lies 36 meV per atom below the crystal."]}, "run_times": {"this_property": ["r²SCAN+rVV10 single point with band energies, 2 runs (6 atoms, 243 k-points): 12 s (bands at 60 k-points) and 14 s (bands at 108 k-points) on 4 vCPUs (AMD EPYC).", "r²SCAN+rVV10 single point with band energies, 10 runs (6 atoms, 243 k-points): from 5 s (bands at 320 k-points) to 34 s (bands at 2,530 k-points) on 16 vCPUs (AMD EPYC), summing to 2.8 min.", "BoltzTraP2, band interpolation and Boltzmann transport, 5 runs (6 atoms, 5 bands): from 5 s (60 irreducible k-points) to 24 s (1,826 irreducible k-points) on 4 vCPUs (Intel Xeon), summing to 50 s.", "BoltzTraP2, band interpolation and Boltzmann transport (6 atoms, 5 bands, 5,061 irreducible k-points): 2.7 min on 32 vCPUs (AMD EPYC).", "Together these used 2.3 vCPU-hours."]}}